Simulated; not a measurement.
{"formula": "Zn5TeSe4", "space_group": "I-4m2", "property": "Seebeck coefficient against doping and temperature", "of": {"carriers": "electrons"}, "method": {"name": "Boltzmann equation at a constant relaxation time, on HSE06's bands with spin–orbit coupling, as our own script fitted them to its levels and r²SCAN's", "program": "The DFT code and BoltzTraP2 26.3.1", "known_error": "In our only tests with gaps over 1 eV in r²SCAN, on three oxides and TiCoSb, whose gaps reach 2.2 eV, it fell short of all 14 measured coefficients, typically by a third. Our checks add no k-points between the lines that a note describes, so a value can occasionally be off by several times what they show, above all where many bands cross near an edge, as in a supercell."}, "notes": ["Each mass is that of one parabolic band with as many electrons and the same conductivity or Seebeck coefficient.", "The values without an axis are for grains of all orientations side by side.", "While one sign of carrier conducts, the coefficient depends on how the relaxation time changes with energy, and not on its length. The second set of values has scattering in proportion to the density of states, which in doped crystals missed measurements by more, nearly always falling short, and sometimes had the wrong sign.", "The highest power factor is sought among the dopings of 10¹⁷ to 10²¹ per cm³ that give the coefficient the carriers' own sign, and leave the Fermi level within 0.5 eV of the gap.", "Doping only moves the Fermi level in the static crystal's bands, which is crude at 10²¹ per cm³. Phonon drag and polarons are left out, and whether the crystal can be so doped or so heated isn't calculated.", "The remaining notes are on the crystal's structure and ground state.", "The gap in r²SCAN is typically 20 to 30% too narrow, by our tests.", "With spin–orbit coupling a gap in r²SCAN is usually too narrow, so it needn't be nearer the real one than the gap without."], "caution": "Some of these results are doubtful; see the notes after them.", "structure": {"cell": {"a": 4.078, "c": 28.681}, "sites": [["Zn", "2a", 0, 0, 0], ["Zn", "4e", 0, 0, 0.1937], ["Zn", "4e", 0, 0, 0.4033], ["Te", "2c", 0, 0.5, 0.25], ["Se", "4f", 0, 0.5, 0.0483], ["Se", "4f", 0, 0.5, 0.6451]], "relaxed_in": "r²SCAN", "starting_structure": "a calculated one from the Materials Project"}, "values": {"net_doping_per_cm3": [1e+18, 1e+19, 1e+20, 1e+21], "seebeck_coefficient_microvolt_per_K": {"300 K": [-238, -84, -22, null], "600 K": [-327, -148, -45, null], "900 K": [-383, -196, -67, null]}, "seebeck_coefficient_with_scattering_by_density_of_states_microvolt_per_K": {"300 K": [-193, -51, -6, null], "600 K": [-275, -101, -12, null], "900 K": [-325, -140, -21, null]}, "seebeck_coefficient_by_axis_microvolt_per_K": {"a": {"300 K": [-238, -84, -23, null], "600 K": [-327, -148, -45, null], "900 K": [-383, -196, -67, null]}, "c": {"300 K": [-240, -83, -22, null], "600 K": [-328, -148, -44, null], "900 K": [-383, -196, -66, null]}}, "conductivity_over_relaxation_time_1e18_per_ohm_m_s": {"300 K": [0.2, 1.9, 13, null], "600 K": [0.19, 1.8, 13, null], "900 K": [0.18, 1.7, 13, null]}, "conductivity_over_relaxation_time_by_axis_1e18_per_ohm_m_s": {"a": {"300 K": [0.2, 1.9, 13, null], "600 K": [0.19, 1.8, 13, null], "900 K": [0.17, 1.7, 13, null]}, "c": {"300 K": [0.2, 1.9, 14, null], "600 K": [0.19, 1.8, 13, null], "900 K": [0.18, 1.7, 13, null]}}, "undoped_seebeck_coefficient_microvolt_per_K": {"900 K": -728}, "undoped_seebeck_coefficient_with_scattering_by_density_of_states_microvolt_per_K": {"900 K": -1035}, "undoped_seebeck_coefficient_by_axis_microvolt_per_K": {"a": {"900 K": -585}, "c": {"900 K": -1076}}, "undoped_conductivity_over_relaxation_time_1e18_per_ohm_m_s": {"900 K": 4e-05}, "undoped_conductivity_over_relaxation_time_by_axis_1e18_per_ohm_m_s": {"a": {"900 K": 4.3e-05}, "c": {"900 K": 3.5e-05}}, "undoped_carriers_of_each_sign_per_cm3": {"900 K": 190000000000000.0}, "fermi_level_above_the_conduction_band_bottom_eV": {"300 K": [0.0, 0.12, 0.47, null], "600 K": [-0.06, 0.09, 0.46, null], "900 K": [-0.15, 0.06, 0.45, null]}, "conductivity_mass_in_electron_masses": {"300 K": [0.14, 0.15, 0.21, null], "600 K": [0.15, 0.16, 0.21, null], "900 K": [0.16, 0.17, 0.22, null]}, "seebeck_mass_in_electron_masses": {"300 K": [0.13, 0.14, 0.16, null], "600 K": [0.14, 0.14, 0.16, null], "900 K": [0.14, 0.14, 0.16, null]}, "highest_power_factor_over_relaxation_time_1e10_W_per_m_K2_s": {"300 K": 1.5, "600 K": 4.0, "900 K": 7.1}, "doping_at_that_power_factor_per_cm3": {"300 K": 4e+18, "600 K": 1e+19, "900 K": 2e+19}, "seebeck_coefficient_at_that_power_factor_microvolt_per_K": {"300 K": -139, "600 K": -136, "900 K": -136}, "gap_of_these_bands_eV": 1.84}, "ground_state": {"method": "r²SCAN", "program": "dft", "energy_above_hull_meV_per_atom": 15, "magnetic_order": "none"}, "notes_on_the_results": {"notes": ["The bands are r²SCAN's, corrected by a fit to HSE06's own levels at 36 k-points. Near the edges the fit misses a point that is left out of it by about 1 meV, on average.", "The bands have a gap of 1.84 eV, against a gap of 1.37 eV in r²SCAN with spin–orbit coupling.", "The sums count the calculated bands' states within 1.2 eV of the band edges, with BoltzTraP2's limit on the Fermi function's argument (fd._FD_XMAX) set to 60. For the second set, our script finds the mean squared velocity at each energy in bins of 0.005 meV, on up to eight randomly shifted k-meshes.", "BoltzTraP2 interpolated the bands from 199 k-points that symmetry leaves distinct, and misses further points near the edges by about 1 meV. The crystal's lattice planes lie up to 14.3 Å apart, so each k-point near a band edge was put on a line of 12 across the zone, at right angles to those planes. As a check, the sums were repeated with lines of half as many, and with a Fourier series that is smoother from one line to the next, each time with other random shifts. That changes the given tables of Seebeck coefficients and conductivities by 5% or less, with a coefficient's size taken as at least 86 μV/K and at most 500.", "The undoped values hang on the gap, and the coefficient above all on the assumption that electrons and holes have the same relaxation time. At 900 K they hold only for a perfect crystal, since a real one's defects can outnumber so few carriers. At 300 and 600 K so few carriers cross the gap that they aren't given.", "A null Seebeck coefficient at one doping is where the Fermi level would lie over 0.5 eV beyond the gap, which wasn't calculated."]}, "run_times": {"this_property": ["r²SCAN+SOC single point with band energies, 4 runs (10 atoms, 49 k-points): from 16 s (bands at 13 k-points) to 67 s (bands at 106 k-points) on 16 vCPUs, summing to 2.7 min.", "r²SCAN+SOC single point with band energies, 2 runs (10 atoms, 49 k-points): 35 s (bands at 6 k-points) and 36 s (bands at 7 k-points) on 4 vCPUs (AMD EPYC).", "Gaussian-process model of a hybrid's correction to the bands, 3 runs: 1 to 2 s each on 4 vCPUs (AMD EPYC), summing to 4 s.", "HSE06+SOC single point with band energies, 3 runs (10 atoms, 25 k-points, light settings): from 3.9 min (bands at 9 k-points) to 4.9 min (bands at 12 k-points) on 16 vCPUs (AMD EPYC), summing to 14 min.", "BoltzTraP2, band interpolation and Boltzmann transport, 3 runs (10 atoms, 14 bands): from 16 s (127 irreducible k-points) to 18 s (199 irreducible k-points) on 4 vCPUs (AMD EPYC), summing to 50 s.", "Together these used 4.5 vCPU-hours."]}}